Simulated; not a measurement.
{"formula": "HfVInC", "space_group": "P-6m2", "property": "relaxed structure and formation energy", "method": {"name": "r²SCAN", "program": "dft", "known_error": "On magnetic metals in our tests, it missed measured formation enthalpies by 0.08 eV per atom and volumes by 2% on average. Its competing phases and elements may have used any of our builds. Put on one zero, their energies agreed within 0.13 meV per atom in nine of ten, but about one magnetic run in fifty ended in another state."}, "notes": ["A learned potential took the relaxation's first steps, and DFT finished it. No distortion of lower symmetry was looked for, except any that an order of spins or orbitals brings, so the crystal may be unstable against one.", "The values with spin–orbit coupling rest on a further run, with no atom moved and the spins started along c. All the others leave it out.", "The hull is built from a list of measured and predicted phases of these elements, in the same method. Most of those were relaxed by a learned potential and then loosely by DFT, which in a few left the potential's cell as it was.", "In our tests the cohesive energies of 22 transition metals missed by 0.4 eV per atom on average, and a compound carries its elements' errors in proportion.", "The states at the Fermi level are averaged over about 0.1 eV.", "A label such as In1 counts that element's sites, in the structure's order.", "Our list of phases has no other structure of this formula, so none was compared.", "r²SCAN can give a metal moments that are too large, or that the real one lacks, and can choose the wrong order."], "structure": {"cell": {"a": 3.183, "c": 14.156}, "sites": [["Hf", "2g", 0, 0, 0.3218], ["V", "2h", "1/3", "2/3", 0.162], ["In", "1a", 0, 0, 0], ["In", "1d", "1/3", "2/3", 0.5], ["C", "2i", "2/3", "1/3", 0.2325]], "relaxed_in": "r²SCAN", "before_relaxation": {"source": "a calculated one from the Open Quantum Materials Database", "space_group": "P-6m2", "cell": {"a": 3.195, "c": 14.14}, "sites": [["Hf", "2g", 0, 0, 0.3205], ["V", "2h", "1/3", "2/3", 0.1615], ["In", "1a", 0, 0, 0], ["In", "1d", "1/3", "2/3", 0.5], ["C", "2i", "2/3", "1/3", 0.2316]]}}, "values": {"formation_energy_eV_per_atom": -0.561, "energy_above_hull_meV_per_atom": 76, "cohesive_energy_eV_per_atom": 5.82, "band_gap_eV": 0.0, "states_at_fermi_level_per_eV_per_atom": 0.33, "unenhanced_sommerfeld_coefficient_mJ_per_K2_per_mol_of_atoms": 0.77, "density_g_per_cm3": 9.52, "volume_Å3_per_atom": 15.53, "magnetic_order": "antiferromagnetic", "kind_of_order_is_decided_in_this_method": true, "net_moment_μB_per_formula_unit": 0.0, "formation_energy_with_spin_orbit_eV_per_atom": -0.565, "band_gap_with_spin_orbit_eV": 0.0, "states_at_fermi_level_with_spin_orbit_per_eV_per_atom": 0.33, "dimensions_of_bonding": 3, "is_polar": false, "nearest_neighbours_Å": {"V–C": 2.09, "Hf–C": 2.23, "V–In": 2.94, "Hf–In": 3.12}, "neighbours": {"Hf": "3 C at 2.23 Å, 3 V at 2.91 Å, 3 In at 3.12 Å and 6 Hf at 3.18 Å", "V": "3 C at 2.09 Å, 3 Hf at 2.91 Å, 3 In at 2.94 Å and 6 V at 3.18 Å", "In1": "6 V at 2.94 Å and 6 In at 3.18 Å [anticuboctahedron]", "In2": "6 Hf at 3.12 Å and 6 In at 3.18 Å [anticuboctahedron]", "C": "3 V at 2.09 Å and 3 Hf at 2.23 Å [CV₃Hf₃ octahedron, angles 85 to 99°]"}, "lowest_mixture_of_other_formulas": [{"formula": "Hf5In2C3", "space_group": "R-3m", "share_of_atoms": 0.312, "formation_energy_eV_per_atom": -0.889, "structure_is_by_analogy": true}, {"formula": "V2C", "space_group": "Pnma", "share_of_atoms": 0.281, "formation_energy_eV_per_atom": -0.572, "structure_is_by_analogy": true}, {"formula": "V2In5", "space_group": "P4/mbm", "share_of_atoms": 0.219, "formation_energy_eV_per_atom": -0.106, "structure_is_by_analogy": true}, {"formula": "Hf3InC2", "space_group": "P6_3/mmc", "share_of_atoms": 0.188, "formation_energy_eV_per_atom": -0.935, "structure_is_from": "Alexandria"}], "energy_above_that_mixture_meV_per_atom": 76}, "notes_on_the_results": {"notes": ["Through its 3 C, Hf shares edges with 3 V, and corners with 6 Hf (Hf–C–Hf 91°) and 3 V. Through its 3 C, V shares edges with 3 Hf, and corners with 3 Hf and 6 V (V–C–V 99°). That count leaves out In.", "The formation energy is relative to hcp Hf, bcc V, tetragonal In and graphite.", "The V₂C in the mixture lies 9 meV per atom below a measured form, which is in space group Pbcn (COD 1533881)."]}, "run_times": {"relaxation_and_ground_state": ["The learned potential PET-OMat, first guess at the structure, which DFT may not use (8 atoms): 11 s on 4 vCPUs (AMD EPYC).", "r²SCAN single point, 10 runs: from 13 s (8 atoms, 98 k-points, spin-polarised) to 74 s (8 atoms, 1,024 k-points, spin-polarised) on 4 vCPUs (Intel Xeon), summing to 6.0 min.", "r²SCAN single point, 9 runs (spin-polarised): from 10 s (16 atoms, 216 k-points, light settings) to 2.3 min (32 atoms, 108 k-points, light settings) on 16 vCPUs, summing to 9.5 min.", "r²SCAN relaxation, 3 runs (spin-polarised): from 19 s (8 atoms, 432 k-points, 5 steps) to 60 s (16 atoms, 192 k-points, 6 steps) on 16 vCPUs (Intel Xeon), summing to 2.0 min.", "r²SCAN single point with band energies (16 atoms, 512 k-points, bands at 116 k-points, spin-polarised): 48 s on 16 vCPUs (Intel Xeon).", "r²SCAN single point with density of states (16 atoms, 81 k-points, 648-point k-mesh for the density of states, spin-polarised): 46 s on 16 vCPUs (Intel Xeon).", "r²SCAN+SOC single point with density of states (16 atoms, 81 k-points, 648-point k-mesh for the density of states): 92 s on 16 vCPUs (Intel Xeon).", "Together these used 4.3 vCPU-hours."]}}